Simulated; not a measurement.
{"formula": "Na3Ni3IO8", "space_group": "R-3m", "property": "Bader charges", "method": {"name": "r²SCAN+U (U = 2.4 eV on Ni), with Bader's analysis of the density", "program": "our DFT code", "known_error": "In our tests on over 100 crystals, our DFT code's and VASP's mean charges of an element differed by 0.01 e in the median, and by about 0.3 e at most, in perchlorates, where our DFT code's match a calculation with all the electrons."}, "notes": ["Sites are numbered by element in the order of the structure's list, and are given only where an element's atoms differ by 0.05 e or more.", "A Bader charge is not an oxidation state: in a salt it's usually smaller, and in an alloy it also counts how the atoms share the space.", "Our own script averages the atoms' charges, and gives any maximum of the density on a bond between two like atoms of a non-metal or metalloid to those atoms.", "The values leave out spin–orbit coupling.", "The remaining notes are on the crystal's structure and ground state.", "In our tests on oxides of divalent Mn or Ni, the gap in r²SCAN with a U was mostly too narrow, by up to 1.8 eV.", "r²SCAN+U can choose the wrong magnetic order, or give one to a crystal that really has none."], "caution": "The crystal's structure or ground state is in some doubt; see the notes after the results.", "structure": {"cell": {"a": 6.113, "c": 16.245}, "sites": [["Na", "9d", 0.5, 0, 0.5], ["Ni", "9e", 0.5, 0, 0], ["I", "3a", 0, 0, 0], ["O", "6c", 0, 0, 0.2705], ["O", "18h", 0.1477, 0.8523, 0.0657]], "relaxed_in": "r²SCAN+U (U = 2.4 eV on Ni)", "starting_structure": "a calculated one from the Alexandria database"}, "values": {"mean_charges_e": {"Na": 0.87, "Ni": 1.3, "I": 3.54, "O": -1.26}, "charges_of_unlike_sites_e": {"O1": -1.35, "O2": -1.23}, "mean_basin_volumes_Å3": {"Na": 8.0, "Ni": 9.6, "I": 8.4, "O": 13.9}}, "ground_state": {"method": "r²SCAN+U", "program": "our DFT code", "energy_above_hull_meV_per_atom": 30, "magnetic_order": "ferromagnetic", "kind_of_order_is_decided_in_this_method": false}, "notes_on_the_results": {"notes": ["The remaining notes are on the crystal's structure and ground state.", "The magnetic order is undecided, since the lowest states are too close to rank with confidence."]}, "run_times": {"this_property": ["Our DFT code, r²SCAN+U single point with Bader charges (15 atoms, 6×6×6 k-mesh, spin-polarised): 87 s on 4 vCPUs (Intel Xeon)."]}}